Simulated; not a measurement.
{"formula": "Sc4RhZnGa2", "space_group": "R-3m", "property": "relaxed structure and formation energy", "method": {"name": "r²SCAN", "program": "dft", "known_error": "On alloys and other crystals with few anions or none in our tests, it missed measured formation enthalpies by 0.05 eV per atom and volumes by 1.5% on average. Its competing phases and elements may have used any of our builds. Put on one zero, their energies agreed within 0.13 meV per atom in nine of ten, but about one magnetic run in fifty ended in another state."}, "notes": ["A learned potential took the relaxation's first steps, and DFT finished it. No distortion of lower symmetry was looked for, except any that an order of spins or orbitals brings, so the crystal may be unstable against one.", "The hull is built from a list of measured and predicted phases of these elements, in the same method. Most of those were relaxed by a learned potential and then loosely by DFT, which in a few left the potential's cell as it was.", "In our tests the cohesive energies of 22 transition metals missed by 0.4 eV per atom on average, and a compound carries its elements' errors in proportion.", "The states at the Fermi level are averaged over about 0.1 eV.", "A label such as Sc1 counts that element's sites, in the structure's order.", "The formation energy is relative to hcp Sc (ferromagnetic in r²SCAN, unlike the real metal; the moments lower that metal by about 40 meV per Sc atom), fcc Rh, hcp Zn and α-Ga.", "Our list of phases has no other structure of this formula, so none was compared."], "values": {"formation_energy_eV_per_atom": -0.696, "energy_above_hull_meV_per_atom": 28, "cohesive_energy_eV_per_atom": 4.28, "band_gap_eV": 0.0, "states_at_fermi_level_per_eV_per_atom": 0.49, "unenhanced_sommerfeld_coefficient_mJ_per_K2_per_mol_of_atoms": 1.16, "density_g_per_cm3": 5.61, "volume_Å3_per_atom": 18.05, "magnetic_order": "none", "dimensions_of_bonding": 3, "is_polar": false, "nearest_neighbours_Å": {"Sc–Rh": 2.79, "Sc–Ga": 2.83, "Sc–Zn": 2.89}, "neighbours": {"Sc1": "1 Rh at 2.79 Å, 4 Ga (3 at 2.83 and 1 at 2.87 Å), 3 Zn at 2.89 Å and 6 Sc (3 at 3.30 and 3 at 3.38 Å)", "Sc2": "3 Rh at 2.85 Å, 4 Ga (1 at 2.85 and 3 at 2.90 Å), 1 Zn at 2.90 Å and 6 Sc (3 at 3.25 and 3 at 3.30 Å)", "Rh": "8 Sc (2 at 2.79 and 6 at 2.85 Å) and 6 Ga at 3.33 Å", "Zn": "8 Sc (6 at 2.89 and 2 at 2.90 Å) and 6 Ga at 3.28 Å", "Ga": "8 Sc at 2.83 to 2.90 Å, 3 Zn at 3.28 Å and 3 Rh at 3.33 Å"}, "lowest_mixture_of_other_formulas": [{"formula": "Sc3Ga2", "space_group": "I4/mcm", "share_of_atoms": 0.406, "formation_energy_eV_per_atom": -0.643, "structure_is_from": "the Materials Project"}, {"formula": "Sc5Rh4Zn", "space_group": "P4/mmm", "share_of_atoms": 0.312, "formation_energy_eV_per_atom": -0.94, "structure_is_from": "OQMD"}, {"formula": "ScZnGa", "space_group": "P6_3mc", "share_of_atoms": 0.244, "formation_energy_eV_per_atom": -0.617, "structure_is_from": "our own calculations"}, {"formula": "Sc3Zn2Ga", "space_group": "P-3m1", "share_of_atoms": 0.037, "formation_energy_eV_per_atom": -0.509, "structure_is_from": "Alexandria"}], "energy_above_that_mixture_meV_per_atom": 28}, "structure": {"cell": {"a": 4.681, "c": 22.827}, "sites": [["Sc", "6c", 0, 0, 0.1221], ["Sc", "6c", 0, 0, 0.3728], ["Rh", "3a", 0, 0, 0], ["Zn", "3b", 0, 0, 0.5], ["Ga", "6c", 0, 0, 0.2479]], "relaxed_in": "r²SCAN", "before_relaxation": {"source": "a calculated one from the Alexandria database", "space_group": "R-3m", "cell": {"a": 4.701, "c": 22.965}, "sites": [["Sc", "6c", 0, 0, 0.1224], ["Sc", "6c", 0, 0, 0.3729], ["Rh", "3a", 0, 0, 0], ["Zn", "3b", 0, 0, 0.5], ["Ga", "6c", 0, 0, 0.248]]}}, "notes_on_the_results": {"notes": ["No lower state came from starting with parallel or opposed spins."]}, "run_times": {"relaxation_and_ground_state": ["The learned potential PET-MAD, first guess at the structure, which DFT may not use (8 atoms): 10 s on 4 vCPUs (Intel Xeon).", "r²SCAN single point, 7 runs: from 8 s (8 atoms, 256 k-points, light settings) to 24 s (16 atoms, 128 k-points, spin-polarised, light settings) on 4 vCPUs (AMD EPYC), summing to 1.7 min.", "r²SCAN single point, 2 runs (16 atoms, 128 k-points, spin-polarised, light settings): 14 to 18 s each on 16 vCPUs (AMD EPYC).", "r²SCAN relaxation (8 atoms, 256 k-points, 5 steps): 14 s on 4 vCPUs (AMD EPYC).", "r²SCAN single point with band energies (8 atoms, 338 k-points, bands at 154 k-points): 19 s on 4 vCPUs (AMD EPYC).", "Together these used 18 vCPU-minutes."]}}